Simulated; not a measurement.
{"formula": "Cu6Au5Zn", "space_group": "Immm", "property": "Bader charges", "method": {"name": "r²SCAN, with Bader's analysis of the density", "program": "our DFT code", "known_error": "In our tests on over 100 crystals, our DFT code's and VASP's mean charges of an element differed by 0.01 e in the median, and by about 0.3 e at most, in perchlorates, where our DFT code's match a calculation with all the electrons."}, "notes": ["Sites are numbered by element in the order of the structure's list, and are given only where an element's atoms differ by 0.05 e or more.", "A Bader charge is not an oxidation state: in a salt it's usually smaller, and in an alloy it also counts how the atoms share the space.", "Our own script averages the atoms' charges, and gives any maximum of the density on a bond between two like atoms of a non-metal or metalloid to those atoms.", "Electrons between the atoms, as in an electride, count as an atom's unless the density has a maximum there.", "The values leave out spin–orbit coupling."], "structure": {"cell": {"a": 3.96, "b": 7.229, "c": 11.945}, "sites": [["Cu", "4g", 0, 0.2485, 0], ["Cu", "8l", 0, 0.2495, 0.335], ["Au", "2b", 0, 0.5, 0.5], ["Au", "4i", 0, 0, 0.1698], ["Au", "4j", 0.5, 0, 0.342], ["Zn", "2c", 0.5, 0.5, 0]], "relaxed_in": "r²SCAN", "starting_structure": "a calculated one from the Alexandria database"}, "values": {"mean_charges_e": {"Cu": 0.29, "Au": -0.44, "Zn": 0.46}, "charges_of_unlike_sites_e": {"Au1": -0.39, "Au2": -0.37, "Au3": -0.52}, "mean_basin_volumes_Å3": {"Cu": 11.3, "Au": 18.2, "Zn": 11.9}}, "ground_state": {"method": "r²SCAN", "program": "our DFT code", "energy_above_hull_meV_per_atom": 15, "magnetic_order": "none"}, "run_times": {"this_property": ["Our DFT code, r²SCAN single point with Bader charges (12 atoms, 540 k-points): 12 s on 16 vCPUs (AMD EPYC)."]}}